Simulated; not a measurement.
{"formula": "Cu8Zn2Ga", "space_group": "Immm", "property": "Bader charges", "method": {"name": "r²SCAN, with Bader's analysis of the density", "program": "our DFT code", "known_error": "In our tests on over 100 crystals, our DFT code's and VASP's mean charges of an element differed by 0.01 e in the median, and by about 0.3 e at most, in perchlorates, where our DFT code's match a calculation with all the electrons."}, "notes": ["Sites are numbered by element in the order of the structure's list, and are given only where an element's atoms differ by 0.05 e or more.", "A Bader charge is not an oxidation state: in a salt it's usually smaller, and in an alloy it also counts how the atoms share the space.", "Our own script averages the atoms' charges, and gives any maximum of the density on a bond between two like atoms of a non-metal or metalloid to those atoms.", "Electrons between the atoms, as in an electride, count as an atom's unless the density has a maximum there."], "structure": {"cell": {"a": 3.546, "b": 7.502, "c": 10.511}, "sites": [["Cu", "4g", 0, 0.239, 0], ["Cu", "4i", 0, 0, 0.1755], ["Cu", "8l", 0, 0.2527, 0.3323], ["Zn", "4j", 0.5, 0, 0.3546], ["Ga", "2b", 0, 0.5, 0.5]], "relaxed_in": "r²SCAN", "starting_structure": "a calculated one from the Alexandria database"}, "values": {"mean_charges_e": {"Cu": -0.09, "Zn": 0.26, "Ga": 0.24}, "charges_of_unlike_sites_e": {"Cu1": -0.14, "Cu2": -0.11, "Cu3": -0.06}, "mean_basin_volumes_Å3": {"Cu": 12.5, "Zn": 13.7, "Ga": 12.4}}, "ground_state": {"method": "r²SCAN", "program": "our DFT code", "energy_above_hull_meV_per_atom": 81, "magnetic_order": "none"}, "run_times": {"this_property": ["Our DFT code, r²SCAN single point with Bader charges (11 atoms, 675 k-points): 69 s on 4 vCPUs (Intel Xeon)."]}}